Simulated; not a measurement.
{"subject": "Diffusion of one Ag adatom on graphene", "series": ["Adatoms on graphene, in which the adatom changes", "Ag adatoms on free-standing monolayers, in which the monolayer changes"], "substrate": "The cell has C₅₀ and one adatom, in 12.27 × 12.27 Å at 60°, and is 15.5 Å high. The sheet is free-standing, with no atom held, and its unstrained r²SCAN+rVV10 lattice constant is 2.455 Å. The clean slab was relaxed in each semilocal method, also from one random shake, which found nothing lower by over 0.02 eV.", "method": {"r²SCAN+rVV10": "Plane-wave PAW in the DFT code, with a cutoff of 450 eV (the middle of a smooth one), 4 × 4 k-points centred on Γ, Gaussian smearing of 0.05 eV extrapolated to zero, and a dipole correction. Spin is collinear, with a free moment. Each site and saddle is converged to 0.03 eV/Å on DFT's own forces, and each saddle's DFT curvature along its path is negative or nearly zero, unless a doubt says otherwise. Forces had an SCF tolerance of 1e-6 eV an atom, which is looser than the default. Each energy had the default, and the program's search for lower electronic states.", "rev-vdW-DF2": "Converged in the same way at its own lattice constant (+0.4%), with a cutoff of 420 eV. Its points began at r²SCAN+rVV10's, and it had no search of its own for other sites or paths.", "PBEsol": "Converged in the same way at its own lattice constant (+0.2%), with a cutoff of 420 eV. r²SCAN+rVV10's points didn't give its barriers, so it had a search of its own, from those paths.", "search": "The learned potential PET-MAD-S v1.6.0 and then PET-OMat-S v1.0.0, corrected to this case's 29 r²SCAN+rVV10 points, proposed the structures. From 4 unlike places it found 1 site and traced 1 path between sites. Exchange with the surface's atoms isn't covered. Every energy here is DFT's, but which sites a saddle joins, and the stability of each point in other directions, rest on that corrected potential.", "left_out": "The energies have no zero-point or thermal part, and no spin–orbit coupling. The cell is neutral, and the surface has no defects but those named."}, "known_errors": ["Against 87 measured barriers on flat faces, mostly of metals, r²SCAN+rVV10's median error is 26% (0.08 eV), more often too high than too low, which misses our mark of 20%. Between cases that share an adatom or a substrate and differ by over 0.1 eV, it has the right order in 169 of 186 pairs, with a mean error of 47% of the mean difference. The measurements have errors too, and those of different laboratories sometimes differ severalfold. Only 9 of them aren't on metals (Ge(001), Si(001), TiO2(110), graphene), and there the median error is 31% (0.09 eV), or 26% in PBEsol.", "Against 26 measured adsorption energies of metal atoms, nearly all on metals, r²SCAN+rVV10's median error is 26% (0.53 eV; always guessing the measured median gives 15%), and it binds too strongly in 21. That misses our mark of 10%.", "A harder search from other starts, begun on another potential, was made for 10 random cases of this sort. It changed 1 of 8 barriers by over 0.03 eV (+0.03 eV), and 1 more had a value in only one of the searches. Rearranged structures are only met by chance, and it met one over 0.1 eV below the usual search's lowest in none of those cases. In one its lowest site was 0.4 eV (15%) higher.", "In 5 random cases on sheets, a wider cell changed barriers by a mean of 0.01 eV (2% of their mean size) and at most 0.02 eV, and adsorption energies by a mean of 0.03 eV (1% of their mean size) and at most 0.08 eV. In 1 case the larger cell gave no barrier."], "meanings": "An adsorption energy is from the clean slab and the free atom, and is negative where the atom binds. A barrier for hopping is the highest saddle on the lowest route that was found from the adatom's lowest site to a copy of it, less that site's energy. A structure counts as rearranged, and not as a site, if an atom of the slab has left its place, or if the adatom lies over 2 Å below where it would touch the slab from above (by covalent radii).", "doubts": ["Some of these results are doubtful; see the notes after them."], "energies_eV": {"barrier for hopping, in the easiest direction": {"r²SCAN+rVV10": 0.002, "rev-vdW-DF2": 0.0, "PBEsol": 0.002}, "adsorption energy": {"r²SCAN+rVV10": -0.274, "rev-vdW-DF2": -0.18, "PBEsol": -0.103}}, "agreement_between_methods": ["The barrier for hopping spans 0.002 eV among these 3 methods.", "The adsorption energy spans 0.171 eV among these 3 methods, or 92% of their mean size.", "They agree on the sign of each energy that more than one of them gives."], "rates_per_second": {"about": "At 25, 100, 250 and 400 °C, for crossing one copy of that saddle from the site that its barrier counts from, by transition-state theory with no tunnelling or recrossing. The prefactors haven't been checked against measurements, and an error of 0.1 eV in a barrier changes a rate 49-fold at 25 °C and 5.6-fold at 400 °C.", "hopping, in the easiest direction": {"prefactor": "6.2e12, 7.8e12, 1.1e13, 1.4e13 (assumed to be kT/h, so these rates may be tenfold off or more)", "note": "The barrier is under 3 kT from 25 °C in r²SCAN+rVV10, rev-vdW-DF2 and PBEsol. The motion is then no longer by separate hops, and the rate is only a scale.", "r²SCAN+rVV10": "5.7e12, 7.3e12, 1.0e13, 1.4e13", "rev-vdW-DF2": "6.2e12, 7.8e12, 1.1e13, 1.4e13", "PBEsol": "5.7e12, 7.3e12, 1.0e13, 1.4e13", "fastest_over_slowest": "1.1, 1.1, 1, 1"}}, "routes_in_r²SCAN+rVV10": {"barrier for hopping, in the easiest direction": "Routes of this height span the whole plane. On the corrected potential one of them has 2 moves, of 1.4 and 1.4 Å, and advances by (-1.2, -2.1) Å."}, "sites_and_saddles_in_r²SCAN+rVV10": {"lowest site": {"place": "the site above C", "nearest_neighbours_A": "1 C at 2.73, 1 C at 3.08, 1 C at 3.09, 1 C at 3.10", "height_over_the_clean_slab's_outermost_atom_A": 2.74, "most_displaced_atom_of_the_slab": "C, by 0.01 Å", "adatom's_Bader_charge_e": 0.02, "adatom's_Hirshfeld_moment_muB": 0.85, "cell's_moment_muB": 1.0, "change_in_the_work_function_eV": 0.12, "atoms_around_the_adatom_A": "Ag 0.00 0.00 0.00; C 0.01 0.03 -2.73; C 0.01 -1.40 -2.74; C -1.22 0.74 -2.74; C 1.24 0.74 -2.74; C -1.21 -2.10 -2.74; C 1.24 -2.10 -2.74; C -2.44 0.03 -2.74; C 2.47 0.03 -2.74; C -1.21 2.15 -2.74; C 1.24 2.15 -2.75; C -2.44 -1.39 -2.74; C 2.47 -1.39 -2.74; C 0.01 2.86 -2.74"}, "saddle of the hop": {"energy_over_the_lowest_site_eV": 0.002, "place": "a bond's middle", "nearest_neighbours_A": "1 C at 2.87, 1 C at 2.94, 1 C at 3.30, 1 C at 3.36, 1 C at 3.42", "height_over_the_clean_slab's_outermost_atom_A": 2.81, "most_displaced_atom_of_the_slab": "C, by 0.01 Å", "adatom's_Bader_charge_e": 0.02, "adatom's_Hirshfeld_moment_muB": 0.86, "cell's_moment_muB": 1.0, "change_in_the_work_function_eV": 0.13, "adatom's_rough_share_of_the_motion_along_the_path": 0.98, "atoms_around_the_adatom_A": "Ag 0.00 0.00 0.00; C 0.46 -0.35 -2.81; C -0.77 0.36 -2.81; C 1.69 0.36 -2.82; C 0.46 -1.76 -2.82; C -0.77 1.78 -2.82; C -2.00 -0.35 -2.82; C 1.68 1.78 -2.82; C 0.46 2.49 -2.81; C -0.77 -2.47 -2.82; C -2.00 -1.76 -2.82; C 2.91 -0.35 -2.82; C 1.68 -2.47 -2.82"}}, "in_the_other_searches": {"PBEsol": {"lowest site": {"place": "the site above C", "nearest_neighbours_A": "1 C at 2.70, 1 C at 3.07, 2 C at 3.09", "size_of_the_adatom's_moment_muB": 0.83}, "saddle of the easiest hop": {"place": "0.3 Å from a bond's middle", "nearest_neighbours_A": "1 C at 2.71, 1 C at 2.91, 1 C at 3.15, 1 C at 3.20", "size_of_the_adatom's_moment_muB": 0.82}}}, "clean_surface": {"work_function_eV": {"r²SCAN+rVV10": 4.27, "rev-vdW-DF2": 4.4, "PBEsol": 4.31}}, "free_atom": {"moment_muB": {"r²SCAN+rVV10": 1.0, "rev-vdW-DF2": 1.0, "PBEsol": 1.0}}, "notes_on_the_results": {"doubts": ["A barrier this small isn't resolved, and says only that the surface is flat to within about 0.01 eV."]}, "run_times": ["r²SCAN+rVV10 scan of a sheet's lattice constant in the DFT code (2 atoms): 6 s on 8 vCPUs (AMD EPYC).", "r²SCAN+rVV10 relaxation of a clean slab (50 atoms): 67 s on 16 vCPUs (AMD EPYC).", "search for sites and paths on the learned potential PET-MAD-S v1.6.0 (51 atoms): 37 s on 8 vCPUs (Intel Xeon).", "r²SCAN+rVV10 single points that steer the search in the DFT code, 2 runs (51 atoms): 71 to 80 s each on 16 vCPUs (AMD EPYC 9R45, Intel Xeon).", "search for sites and paths on the learned potential PET-OMat-S v1.0.0, corrected to the DFT points so far, 9 runs (51 atoms): 59 to 126 s each on 8 vCPUs (AMD EPYC, Intel Xeon).", "r²SCAN+rVV10 points that settle a minimum, and its search for lower states, in the DFT code, 2 runs (51 atoms): 111 to 181 s each on 16 vCPUs (AMD EPYC).", "r²SCAN+rVV10 points that settle a saddle, and its search for lower states, in the DFT code, 3 runs (51 atoms): 284 to 770 s each on 16 vCPUs (Intel Xeon).", "r²SCAN+rVV10 single point of a clean slab, with the search for lower states, in the DFT code (50 atoms): 53 s on 16 vCPUs (AMD EPYC).", "r²SCAN+rVV10 states of a free atom in the DFT code (1 atoms): 28 s on 8 vCPUs (AMD EPYC).", "r²SCAN+rVV10 single points for the adatom's vibrations in the DFT code, 2 runs (51 atoms): 106 to 158 s each on 16 vCPUs (AMD EPYC, Intel Xeon).", "rev-vdW-DF2 scan of a sheet's lattice constant in the DFT code (2 atoms): 8 s on 8 vCPUs (AMD EPYC).", "rev-vdW-DF2 relaxation of a clean slab, 2 runs (50 atoms): 6 to 47 s each on 16 vCPUs (AMD EPYC).", "rev-vdW-DF2 single point of a clean slab, with the search for lower states, in the DFT code (50 atoms): 43 s on 16 vCPUs (AMD EPYC).", "rev-vdW-DF2 states of a free atom in the DFT code (1 atoms): 23 s on 8 vCPUs (AMD EPYC).", "rev-vdW-DF2 points that settle a minimum, and its search for lower states, in the DFT code (51 atoms): 110 s on 16 vCPUs (AMD EPYC).", "rev-vdW-DF2 points that settle a saddle, and its search for lower states, in the DFT code (51 atoms): 179 s on 16 vCPUs (Intel Xeon).", "PBEsol scan of a sheet's lattice constant in the DFT code (2 atoms): 5 s on 8 vCPUs (AMD EPYC).", "PBEsol relaxation of a clean slab, 2 runs (50 atoms): 5 to 38 s each on 16 vCPUs (AMD EPYC).", "PBEsol single point of a clean slab, with the search for lower states, in the DFT code (50 atoms): 46 s on 16 vCPUs (AMD EPYC).", "PBEsol states of a free atom in the DFT code (1 atoms): 9 s on 8 vCPUs (AMD EPYC).", "PBEsol points that settle a minimum, and its search for lower states, in the DFT code, 2 runs (51 atoms): 96 to 132 s each on 16 vCPUs (AMD EPYC 9755).", "PBEsol points that settle a saddle, and its search for lower states, in the DFT code, 3 runs (51 atoms): 161 to 418 s each on 16 vCPUs (AMD EPYC, Intel Xeon).", "PBEsol single points that steer the search in the DFT code (51 atoms): 62 s on 16 vCPUs (Intel Xeon)."]}